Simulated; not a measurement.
{"film": "Mo", "face": "Mo(110)", "precursor": "MoO2(acac)2", "co_reactants": ["Al(CH3)3"], "abbreviations": {"Hacac": "acetylacetone (enol), C5H8O2", "acac": "acetylacetonate, C5H7O2"}, "about": "A calculated cycle of thermal atomic layer deposition (ALD), in growth on one face of the film itself, so it says nothing of nucleation on another material. Its values are calculated, and use a measurement only where they say so. The precursor and the process may never have been tried, and volatility wasn't calculated. * marks an adsorbed species, (g) a gas and (s) a solid. Formulas show which atoms are joined, and no multiple bonds.", "caveat": "In rev-vdW-DF2's tests of this slab with Cl, CO and an adatom, a finer k-mesh than the energies' moved an energy of adsorption by up to 0.03 eV (1.5%), a wider cell (where the site was the same) by 0.02 eV (0.8%), and more held layers by 0.02 eV (0.9%), where the percentages are of those energies' mean size.", "series": ["Thermal ALD on Mo(110) with Al(CH3)3, in which the metal's precursor changes", "Thermal ALD on Mo(110) from MoO2(acac)2, in which the co-reactant changes", "Thermal ALD from MoO2(acac)2 and Al(CH3)3, in which the film or its face changes"], "conditions": "MoO2(acac)2 at 10 Pa for 2 s, then Al(CH3)3 at 100 Pa for 10 s, each followed by 5 s in vacuum. Single Al(CH3)3 units are in equilibrium with larger molecules, which are taken to land as such units with no barrier.", "method": {"slab": "The slab was cut from the crystal at rev-vdW-DF2's lattice (a = 3.149 Å), and is 6.7 Å thick, with its lowest 50% of atoms held.", "dft": "Plane-wave PAW DFT in our DFT code. Each adsorbed fragment and each step was calculated alone on a slab about 11 to 14 Å wide. Learned potentials proposed poses and paths, and rev-vdW-DF2 gave the structures and the adsorbates' harmonic vibrations. r²SCAN+rVV10, optB88-vdW and RPBE are single points on those. optB88-vdW is close kin to rev-vdW-DF2, so their agreement shows little. RPBE has no dispersion, and can leave a molecule unbound on those structures, which acts as a false barrier to its landing, so its kinetics means little for bulky precursors.", "network": "The steps were listed by rule: the loss of each ligand, the scissions of small fragments, chosen transfers of H and of ligands, and the ways to volatile products. A step outside that list may be faster. A metal complex or silane that any of our cycles doses is taken only in the pose in which it lands, even where a step makes it on the face. Some have a form that is lower by 0.2 to about 2 eV, so such a step can be far too slow. A larger ligand breaks down only by the one or two routes that a rough search with the learned potential PET-MAD found easiest, and takes H in one order. That choice matters: for one Ru precursor, adding other cycles' carbon fragments cut the growth 7 to 600 times, and the precursor's own deposition thousands of times. The co-reactant by itself runs on all this cycle's steps, which depend on the precursor's ligands, so its own deposit, and whether growth counts as self-limited, can differ greatly between cycles on one face.", "rates": "Harmonic transition-state theory, on the adsorbates' own modes less a saddle's lowest, with those under 50 cm⁻¹ raised to that, and ideal gases with their full entropy. There's no tunnelling, and equivalent paths count once. Diffusion and a molecule's landing in its adsorbed state are assumed to have no barrier. An atom joins or leaves a solid, with no barrier, as a bare adatom. On a flat face a lone one usually lies well above the solid, so the last ligand may leave more easily at a real step or island. A metal atom can also do so with one of the face's O, as at a kink, and in a further run with one halogen. Either can give etching, which may or may not be real. Where DFT's layers of a compound film's own elements, or of Al or Zn, gather into islands, atoms also pass straight between those and the solids, which can speed etching as well as growth, though a step's values are a lone adatom's. Other atoms first have to leave theirs.", "simulation": "Our own mean-field rate equations, with 15 sites a nm² and nothing fitted to measurements, ran from the clean face for up to 100 cycles. Residues can go on building up for thousands, so even a growth that isn't marked as still changing may later fall, or stop. By-products never return, one with a metal, Si or B but no C or H leaves no faster than its vapour pressure in that functional allows (where it isn't also a reactant, and the calculated solids and 100 Pa of O2 can make it up; RPBE's is often many powers of ten above the others', and can give false etching), and the face keeps its structure. In a cycle, residues stay on top and block the face, and a solid that their chemical potentials favour is only noted. The precursor was also run by itself, on the steps that all its cycles on this face share, and once more with its metal's carbides, nitrides, oxides and phosphides free to grow and one atomic layer of the film within reach. Any carbon of its own can also become graphite, with no barrier, in a third such run, and in no other. In those three its own O, and its N except on a nitride, are crowded as its other fragments are. No other solid has a surface of its own, so the model can miss the growth of an oxide that ends a real window. The cycles ended sooner only where they repeated exactly, or were very slow to integrate. Any others are marked as still changing if their deposit varied by over 5% plus 0.005 atoms a nm² in the last 30, unless they swing. A swing's mean can depend on the time steps. Bare foreign adatoms that are under 1e-20 a site name no solid, unless the face also holds islands of them, or bare carbon chains.", "crowding": "A fragment's binding weakens as in DFT's layers of it, or of one with the same two or more atoms other than H, and steeply beyond the densest, which a small cell can make too sharp for a large ligand. Any other, and NH3, is raised by the layer's spreading pressure times its van der Waals footprint, and if it's volatile by at most its binding. Any attraction in DFT's layers is left out, unless single atoms gather into islands. A gas with a calculated vapour pressure counts as volatile above 1e-4 Pa, a sharp switch that can itself start or stop the growth. Only this cycle's own layers lend their curves, so another cycle on this face may crowd the same fragment differently. A molecule that may lie on top of the layer takes almost no room, so one that evaporates slowly can pile up past a layer. A metal complex's saddle is raised as its reactants are, and any other by the mean of its two sides. There are no hydrogen bonds between unlike species, so NH3 and H2O are hindered too much. In 5678 of our rev-vdW-DF2 calculations of a fragment or a saddle in a layer of another, made after this rule was chosen, the mean rise was 0.52 eV, and 0.80 eV by this rule, whose mean error was 0.50 eV (77% of the rises' mean size). 40% of those layers were of O, CO, Cl or F, and 75% on pure metals. A full layer can jam, since a step's products need their whole size in it, which can give a false lack of growth. Growth can be very sensitive to those sizes: making one residue 7% smaller cut one cycle's a hundredfold, and giving fragments that differ only in H their own sizes, in place of one, moved some onsets by over 200 K, in several functionals alike. The model also assumes that H crowds only H, that bare metal atoms crowd only each other, that a co-reactant's own O, N, halogen, Si, B, Al or Zn species crowd only each other (but for O beside a halide or oxide precursor), and that all the rest crowd each other. In DFT's layers those groups do crowd each other. The assumption stands in for a real layer's defects and for reactions on top of it, so the groups' amounts can add up to more than a real face holds. One further run has a single group. Where a layer was calculated in two cells, and its lone fragment binds more strongly in the wider one than in the narrower, that gain is left out, as is any smaller repulsion."}, "checks_against_measurements": ["This model missed our pass mark against published processes (70% of each outcome right, and temperatures within 50 K, better than guessing their median and 75% in order). So did an earlier version, whose cases guided its changes. It ran at its own doses, on flat faces, and is fitted to no case, but wasn't built blind to any. Growth counted, self-limited or not, at any temperature that the paper tried, unless one foreign solid stayed favoured. The figures are rev-vdW-DF2's. Its new cases are too few for a pass. Of 6 processes that grew the metal, it grew it in 3, but all of those are just old cases with one more dose. In 6 that grew an oxide or a nitride, it grew no metal, but nothing else either. For 7 precursors, its temperatures of decomposition were a mean 219 K from the published ones (42% of the absolute temperature; +162 K with its sign), or 120 K (23%; +40 K) if their carbon can become graphite, against 85 K for guessing their median. Many of the published ones are only upper bounds, and one is disputed. On the old cases, which are no test of the changes, it grew the metal in 19 of the 24 that did (RPBE in 4, and rev-vdW-DF2 in 2 if every adsorbate crowds every other), and wrongly in 3 of the 11 that didn't. It was off by 78 K (16%; +58 K) in 18 lowest reported temperatures of growth, against 47 K for guessing, and by 267 K (50%; +255 K) in 8 of decomposition, or 126 K (24%; +37 K) with graphite, against 86 K. Temperatures outside 50 to 650 °C count as those ends, and without graphite 9 of the 15 precursors didn't decompose below 650 °C. Most of the processes that grew the metal burn the ligands of Ru, Rh or Ir, and none confirms the model's growth from a chloride, or of a silicide or an aluminide.", "Every one was too far uphill in every method, so the methods' spread doesn't show this error. VASP repeated three of them in all but RPBE, and was a further 0.05 to 0.36 eV uphill (2% to 13% of the error). In rev-vdW-DF2, 93 differences between them of over 0.3 eV (5.1 on average) were 15% off, and 95% had the right sign. So rev-vdW-DF2 missed our pass mark (0.5 eV and 15%). For 3 that burn two precursors' ligands, the mean absolute error was 5.53 eV (8.9% of the mean size) in rev-vdW-DF2, 4.46 (7.1%) in r²SCAN+rVV10, 5.67 (9.1%) in optB88-vdW and 4.88 (7.8%) in RPBE. So rev-vdW-DF2 missed our pass mark (the same).", "Against 15 barriers of small molecules on Ru, Rh, Ir and NiAl, derived from measurements (three are those of functionals that match molecular beams, one of them RPBE), the mean absolute error was 0.41 eV (46% of the mean size) in rev-vdW-DF2, 0.50 (55%) in r²SCAN+rVV10, 0.35 (39%) in optB88-vdW and 0.16 (18%) in RPBE. On average rev-vdW-DF2 put the 7 from the gas 0.56 eV (77%) too low, the 5 splittings on the surface 0.29 eV (31%) too low and the 3 recombinations 0.28 eV (22%) too high. In rev-vdW-DF2, 29 differences between them of over 0.2 eV (0.87 on average) were 58% off, and 86% had the right sign. So rev-vdW-DF2 missed our pass mark (0.2 eV and 25%, with differences under 50% off and 85% right in sign). RPBE met it. Trends between faces are barely tested. No measured case had a halogen, a precursor or a large ligand, or was on Mo or a silicide.", "Against 9 binding energies of H, O and small molecules on Ru, Rh and Ir, derived from measurements, the mean absolute error was 0.33 eV (29% of the mean size) in rev-vdW-DF2, 0.49 (43%) in r²SCAN+rVV10, 0.33 (29%) in optB88-vdW and 0.29 (25%) in RPBE. In rev-vdW-DF2, all of them were too strong. RPBE's error is mostly that of NH₃ and two alkanes, which it binds too weakly or not at all. In rev-vdW-DF2, 7 differences between them of over 0.2 eV (0.61 on average) were 25% off, and 100% had the right sign. So rev-vdW-DF2 missed our pass mark (0.2 eV and 25%, with differences under 50% off and 85% right in sign). Trends between faces are barely tested. No measured case had a halogen, a precursor or a large ligand, or was on Mo or a compound."], "this_network": {"fragments": 105, "steps": {"with a saddle": 183, "with no saddle on their lowest proposed path": 3, "with an estimated top": 9}, "layers": 13}, "how_steps_are_given": "Each functional's list is the reaction energy and the barrier (electronic, in eV), and log10 of the rate constant per second at 200, 300 and 400 °C. All are for the bare face, and count from reactants that lie apart, so crowding changes them. A rate is the constant times each reactant's coverage, and a landing's is for one site at its dose's pressure. The bonds and the prefactor are rev-vdW-DF2's, and the prefactor goes with the electronic barrier at 300 °C. The lists of fastest steps rank only scissions, chosen transfers and desorption, and not additions or most other reverse steps, which may be faster.", "cycle": {"simulation": "rev-vdW-DF2's at 400 °C", "outcome": "no growth of Mo, with solid C favoured", "route": "A closed route for one unit of film, which doesn't run at any useful rate. It's pieced together from the commonest steps in any of that simulation's cycles, with a preference for taking up a co-reactant and for ordinary by-products.", "net": {"reaction": "MoO2(acac)2(g) + 12/7 Al(CH3)3(g) → Mo(s) + 12/7 Al(acac)(CH3)2(g) + 2/7 Hacac(g) + 3/7 CHCCCH(g) + 2 H2O(g)", "electronic energy, and free energy at 200, 300 and 400 °C with each gas at 1 bar, in eV": {"rev-vdW-DF2": [-0.4, -1.4, -1.62, -1.82], "r²SCAN+rVV10": [-0.41, -1.42, -1.63, -1.84], "optB88-vdW": [-0.14, -1.15, -1.36], "RPBE": [-0.33, -1.34, -1.55, -1.76]}, "by_other_methods": {"about": "Enthalpy at 298 K, partly from measurement. The gases and the solid's free atoms are in each method, in Gaussians, with rev-vdW-DF2's vibrations. The atoms condense by their elements' measured enthalpies of sublimation (CRC Handbook, 2000), and a compound forms from its elements in rev-vdW-DF2. It has no spin–orbit coupling, whose lowering of a heavy atom would put deposition further downhill. No rate or simulation uses it. Against the tabulated enthalpies of 12 reductions of gaseous halides and oxides by H₂, the mean absolute error was 0.46 eV (20% of the mean size) in ωB97M-V, 0.55 (23%) in ωB97M(2) and 0.35 (15%) in CCSD(T). So ωB97M-V missed our pass mark (0.5 eV and 15%). On the 26 reactions by which the slabs' methods were checked, the mean absolute error was 0.72 eV (21% of the mean size) in ωB97M-V, 0.85 (25%) in ωB97M(2) and 0.32 (9.4%) in CCSD(T). On the 3 that burn ligands, the mean absolute error was 1.68 eV (2.7% of the mean size) in ωB97M-V, 1.68 (2.7%) in ωB97M(2) and 0.32 (2.1%) in CCSD(T) (on the 1 that gave a value). No scored case had Rh or Ir.", "enthalpy_at_25_°C_eV": {"ωB97M-V": -2.15, "ωB97M(2)": -1.13}}}, "doses": [{"dose": "MoO2(acac)2", "sum": "MoO2(acac)2(g) + 74/21 Al(CH3)* + 4/21 Al* → Mo(s) + 12/7 Al(acac)(CH3)2(g) + 2 AlO* + 2/7 Hacac(g) + 1/21 C2*", "steps": [{"step": "MoO2(acac)2(g) → MoO2(acac)2*", "rev-vdW-DF2": [-6.0, 0.0, 3.7, 3.6, 3.6], "r²SCAN+rVV10": [-6.67, 0.0, 3.7, 3.6, 3.6], "optB88-vdW": [-5.95, 0.0, 3.7, 3.6, 3.6], "RPBE": [-2.74, 0.0, 3.7, 3.6, 3.6]}, {"step": "MoO2(acac)2* → MoO2(acac)* + acac*", "rev-vdW-DF2": [0.04, 12.0, 12.1, 12.2], "r²SCAN+rVV10": [-1.7, 0.09, 11.5, 11.7, 11.8], "optB88-vdW": [-1.32, 0.04, 12.1, 12.2, 12.3], "RPBE": [-0.49, 0.23, 10.1, 10.5, 10.8], "bonds_at_the_saddle": "Mo–O 2.63 Å", "log10_prefactor": 12.5}, {"step": "MoO2(acac)* → MoO(acac)* + O*", "rev-vdW-DF2": [-0.91, 0.22, 10.4, 10.9, 11.3], "r²SCAN+rVV10": [-0.95, 0.3, 9.6, 10.2, 10.7], "optB88-vdW": [-1.0, 0.12, 11.5, 11.8, 12.0], "RPBE": [-1.32, 0.0, 13.0, 13.1, 13.1], "bonds_at_the_saddle": "Mo–O 2.63 Å", "log10_prefactor": 12.9}, {"step": "MoO(acac)* → Mo(acac)* + O*", "times": "2/7", "rev-vdW-DF2": [0.27, 0.96, 3.1, 4.9, 6.1], "r²SCAN+rVV10": [0.31, 1.03, 2.5, 4.3, 5.7], "optB88-vdW": [0.24, 0.93, 3.5, 5.2, 6.4], "RPBE": [0.15, 0.88, 4.0, 5.6, 6.7], "bonds_at_the_saddle": "Mo–O 2.99 Å", "log10_prefactor": 13.4}, {"step": "MoO(acac)* → MoO* + acac*", "times": "5/7", "rev-vdW-DF2": [0.57, 0.98, 2.5, 4.3, 5.6], "r²SCAN+rVV10": [0.58, 1.04, 1.8, 3.7, 5.1], "optB88-vdW": [0.51, 0.91, 3.1, 4.8, 6.0], "RPBE": [0.62, 1.09, 1.2, 3.3, 4.7], "bonds_at_the_saddle": "Mo–O 2.86 Å", "log10_prefactor": 12.9}, {"step": "Al(CH3)* → Al* + CH3*", "times": "38/21", "rev-vdW-DF2": [-0.12, 0.66, 4.5, 5.7, 6.5], "r²SCAN+rVV10": [-0.14, 0.69, 4.3, 5.5, 6.3], "optB88-vdW": [-0.03, 0.72, 4.0, 5.2, 6.1], "RPBE": [0.33, 1.0, 0.9, 2.7, 4.0], "bonds_at_the_saddle": "Al–C 2.18 Å", "log10_prefactor": 11.5}, {"step": "Al(CH3)* + CH3* → Al(CH3)2*", "times": "12/7", "note": "Its lowest proposed path had no saddle. Any further barrier is the height of a pose on that path over the lowest one.", "rev-vdW-DF2": [0.7, 0.7, 5.5, 6.8, 7.6], "r²SCAN+rVV10": [0.75, 0.75, 4.9, 6.5, 7.6], "optB88-vdW": [0.63, 0.68, 5.4, 6.6, 7.5], "RPBE": [0.6, 0.71, 5.1, 6.4, 7.3], "log10_prefactor": 12.9}, {"step": "Al(CH3)2* + acac* → Al(acac)(CH3)2*", "times": "12/7", "rev-vdW-DF2": [-0.36, 0.04, 11.7, 11.7, 11.8], "r²SCAN+rVV10": [-0.45, 0.07, 11.3, 11.4, 11.5], "optB88-vdW": [-0.38, 0.02, 11.8, 11.9, 11.9], "RPBE": [-0.05, 0.17, 10.3, 10.6, 10.8], "bonds_at_the_saddle": "Al–O 3.18 Å", "log10_prefactor": 12.1}, {"step": "Al(acac)(CH3)2* → Al(acac)(CH3)2(g)", "times": "12/7", "rev-vdW-DF2": [2.98, 2.98, -11.9, -6.2, -2.2], "r²SCAN+rVV10": [3.4, 3.4, -16.3, -9.9, -5.4], "optB88-vdW": [2.87, 2.87, -10.7, -5.2, -1.4], "RPBE": [0.46, 0.46, 13.0, 13.1, 13.1], "log10_prefactor": 20.0}, {"step": "MoO* → Mo(s) + O*, as at a kink, with no saddle by assumption", "times": "5/7", "reaction_energy_eV": {"rev-vdW-DF2": -1.58, "r²SCAN+rVV10": -1.63, "optB88-vdW": -1.51, "RPBE": -1.52}}, {"step": "CH3* → CH2* + H*", "times": "2/21", "rev-vdW-DF2": [-0.24, 0.65, 7.5, 8.5, 9.2], "r²SCAN+rVV10": [-0.32, 0.68, 7.2, 8.2, 9.0], "optB88-vdW": [-0.21, 0.69, 7.1, 8.2, 8.9], "RPBE": [-0.2, 0.69, 7.2, 8.2, 9.0], "bonds_at_the_saddle": "C–H 1.59 Å", "log10_prefactor": 14.3}, {"step": "CH2* → CH* + H*", "times": "2/21", "rev-vdW-DF2": [-0.77, 0.17, 11.3, 11.5, 11.6], "r²SCAN+rVV10": [-0.85, 0.16, 11.4, 11.5, 11.7], "optB88-vdW": [-0.77, 0.2, 11.0, 11.2, 11.4], "RPBE": [-0.75, 0.18, 11.2, 11.4, 11.5], "bonds_at_the_saddle": "C–H 1.51 Å", "log10_prefactor": 13.0}, {"step": "CH* → C* + H*", "times": "2/21", "rev-vdW-DF2": [-0.01, 1.11, 2.3, 4.2, 5.5], "r²SCAN+rVV10": [-0.03, 1.18, 1.5, 3.5, 4.9], "optB88-vdW": [0.04, 1.17, 1.6, 3.6, 5.0], "RPBE": [0.16, 1.24, 0.9, 3.0, 4.5], "bonds_at_the_saddle": "C–H 1.53 Å", "log10_prefactor": 13.9}, {"step": "Mo(acac)* + H* → Mo* + Hacac*", "times": "2/7", "note": "Its top isn't a converged saddle, but is held where a learned potential's was.", "rev-vdW-DF2": [1.07, -4.0, -1.2, 0.8], "r²SCAN+rVV10": [1.11, 1.5, -5.0, -2.0, 0.1], "optB88-vdW": [1.15, 1.39, -3.9, -1.1, 0.9], "RPBE": [1.2, 1.59, -6.0, -2.8, -0.6], "log10_prefactor": 11.2}, {"step": "Hacac* → Hacac(g)", "times": "2/7", "rev-vdW-DF2": [2.56, 2.56, -7.6, -2.8, 0.5], "r²SCAN+rVV10": [2.93, 2.93, -11.6, -6.1, -2.3], "optB88-vdW": [2.45, 2.45, -6.5, -1.9, 1.3], "RPBE": [0.62, 0.62, 13.0, 13.1, 13.1], "log10_prefactor": 19.7}, {"step": "Al* + O* → AlO*", "times": "2", "rev-vdW-DF2": [0.28, 0.46, 7.9, 8.8, 9.4], "r²SCAN+rVV10": [0.33, 0.56, 6.8, 7.9, 8.6], "optB88-vdW": [0.26, 0.46, 7.9, 8.8, 9.4], "RPBE": [0.35, 0.5, 7.5, 8.4, 9.1], "bonds_at_the_saddle": "Al–O 2.72 Å", "log10_prefactor": 12.8}, {"step": "2 C* → C2*", "times": "1/21", "rev-vdW-DF2": [-0.13, 1.65, -4.3, -1.3, 0.9], "r²SCAN+rVV10": [-0.1, 1.72, -5.0, -1.9, 0.4], "optB88-vdW": [-0.21, -3.5, -0.6, 1.4], "RPBE": [-0.35, 1.39, -1.5, 1.1, 2.8], "bonds_at_the_saddle": "C–C 2.06 Å", "log10_prefactor": 13.2}, {"step": "Mo* → Mo(s)", "times": "2/7", "reaction_energy_eV": {"rev-vdW-DF2": -1.12, "r²SCAN+rVV10": -1.18, "optB88-vdW": -1.03, "RPBE": -0.99}}]}, {"dose": "Al(CH3)3", "sum": "12/7 Al(CH3)3(g) + 2 AlO* + 1/21 C2* → 74/21 Al(CH3)* + 4/21 Al* + 3/7 CHCCCH(g) + 2 H2O(g)", "steps": [{"step": "Al(CH3)3(g) → Al(CH3)3*", "times": "12/7", "rev-vdW-DF2": [-1.86, 0.0, 5.0, 4.9, 4.9], "r²SCAN+rVV10": [-2.17, 0.0, 5.0, 4.9, 4.9], "optB88-vdW": [-1.77, 0.0, 5.0, 4.9, 4.9], "RPBE": [-0.57, 0.0, 4.7, 3.7, 3.1]}, {"step": "Al(CH3)3* → Al(CH3)2* + CH3*", "times": "12/7", "note": "Its lowest proposed path had no saddle. Any further barrier is the height of a pose on that path over the lowest one.", "rev-vdW-DF2": [-0.53, 0.0, 13.0, 13.1, 13.1], "r²SCAN+rVV10": [-0.52, 0.0, 13.0, 13.1, 13.1], "optB88-vdW": [-0.49, 0.0, 13.0, 13.1, 13.1], "RPBE": [-0.64, 0.0, 13.0, 13.1, 13.1], "log10_prefactor": 13.1}, {"step": "Al(CH3)2* → Al(CH3)* + CH3*", "times": "12/7", "note": "Its lowest proposed path had no saddle. Any further barrier is the height of a pose on that path over the lowest one.", "rev-vdW-DF2": [-0.7, 0.0, 13.0, 12.9, 12.8], "r²SCAN+rVV10": [-0.75, 0.0, 13.0, 13.1, 13.1], "optB88-vdW": [-0.63, 0.05, 12.1, 12.1, 12.1], "RPBE": [-0.6, 0.11, 11.5, 11.6, 11.6], "log10_prefactor": 12.9}, {"step": "AlO* → Al* + O*", "times": "2", "rev-vdW-DF2": [-0.28, 0.18, 10.8, 11.1, 11.4], "r²SCAN+rVV10": [-0.33, 0.23, 10.3, 10.7, 11.0], "optB88-vdW": [-0.26, 0.2, 10.6, 11.0, 11.2], "RPBE": [-0.35, 0.15, 11.1, 11.4, 11.6], "bonds_at_the_saddle": "Al–O 2.72 Å", "log10_prefactor": 12.7}, {"step": "Al* + CH3* → Al(CH3)*", "times": "38/21", "rev-vdW-DF2": [0.12, 0.78, 4.6, 6.1, 7.1], "r²SCAN+rVV10": [0.14, 0.82, 4.2, 5.8, 6.8], "optB88-vdW": [0.03, 0.74, 5.0, 6.4, 7.4], "RPBE": [-0.33, 0.67, 5.8, 7.0, 7.9], "bonds_at_the_saddle": "Al–C 2.18 Å", "log10_prefactor": 13.0}, {"step": "CH3* → CH2* + H*", "times": "34/21", "values": "as above"}, {"step": "CH2* → CH* + H*", "times": "34/21", "values": "as above"}, {"step": "CH* → C* + H*", "times": "34/21", "values": "as above"}, {"step": "2 C* → C2*", "times": "17/21", "values": "as above"}, {"step": "C2* + H* → CHC*", "times": "3/7", "rev-vdW-DF2": [0.15, 1.15, 1.3, 3.4, 4.9], "r²SCAN+rVV10": [0.21, 1.24, 0.4, 2.6, 4.2], "optB88-vdW": [0.14, 1.19, 0.9, 3.0, 4.6], "RPBE": [0.1, 1.15, 1.3, 3.4, 4.9], "bonds_at_the_saddle": "C–H 1.39 Å", "log10_prefactor": 13.5}, {"step": "CHC* + C2* → CHCCC*", "times": "3/7", "rev-vdW-DF2": [0.93, 1.49, -2.6, 0.1, 2.1], "r²SCAN+rVV10": [1.02, 1.63, -4.0, -1.0, 1.1], "optB88-vdW": [0.99, 1.54, -3.1, -0.3, 1.7], "RPBE": [0.98, 1.55, -3.2, -0.3, 1.7], "bonds_at_the_saddle": "C–C 1.91 Å", "log10_prefactor": 13.3}, {"step": "CHCCC* + H* → CHCCCH*", "times": "3/7", "rev-vdW-DF2": [0.17, 1.07, 2.1, 4.0, 5.4], "r²SCAN+rVV10": [0.25, 1.15, 1.3, 3.4, 4.8], "optB88-vdW": [0.17, 1.12, 1.6, 3.6, 5.1], "RPBE": [0.14, 1.07, 2.0, 4.0, 5.4], "bonds_at_the_saddle": "C–H 1.47 Å", "log10_prefactor": 13.5}, {"step": "CHCCCH* → CHCCCH(g)", "times": "3/7", "rev-vdW-DF2": [5.81, 5.81, -43.5, -32.7, -25.1], "r²SCAN+rVV10": [6.32, 6.32, -49.0, -37.2, -29.0], "optB88-vdW": [5.48, 5.48, -40.1, -29.9, -22.7], "RPBE": [4.56, 4.56, -30.2, -21.7, -15.8], "log10_prefactor": 18.3}, {"step": "H* + O* → OH*", "times": "2", "rev-vdW-DF2": [1.12, 1.76, -4.9, -1.6, 0.7], "r²SCAN+rVV10": [1.17, 1.86, -5.9, -2.5, 0.0], "optB88-vdW": [1.12, 1.82, -5.4, -2.1, 0.3], "RPBE": [1.11, 1.74, -4.6, -1.4, 0.8], "bonds_at_the_saddle": "O–H 1.16 Å", "log10_prefactor": 13.9}, {"step": "OH* + H* → H2O*", "times": "2", "rev-vdW-DF2": [1.43, 1.81, -5.2, -1.9, 0.5], "r²SCAN+rVV10": [1.58, 1.95, -6.7, -3.1, -0.6], "optB88-vdW": [1.45, 1.86, -5.7, -2.3, 0.1], "RPBE": [1.17, 1.71, -4.2, -1.0, 1.2], "bonds_at_the_saddle": "O–H 1.19 Å", "log10_prefactor": 14.0}, {"step": "H2O* → H2O(g)", "times": "2", "rev-vdW-DF2": [0.68, 0.68, 8.4, 9.4, 10.2], "r²SCAN+rVV10": [0.79, 0.79, 7.2, 8.5, 9.3], "optB88-vdW": [0.69, 0.69, 8.3, 9.4, 10.1], "RPBE": [0.29, 0.29, 12.5, 12.9, 13.1], "log10_prefactor": 15.4}]}]}, "competing_reactions": {"fastest_steps_of_each_reactant_and_ligand": {"MoO2(acac)2*": [{"step": "MoO2(acac)2* → MoO2(acac)* + acac*", "values": "as above"}, {"step": "MoO2(acac)2* → MoO(acac)2* + O*", "rev-vdW-DF2": [10.6, 10.9, 11.2], "r²SCAN+rVV10": [-1.76, 0.24, 10.1, 10.5, 10.8], "optB88-vdW": [-1.47, 0.2, 10.5, 10.8, 11.1], "RPBE": [-0.64, 0.46, 7.7, 8.5, 9.1], "bonds_at_the_saddle": "Mo–O 2.32 Å", "log10_prefactor": 12.6}, {"step": "MoO2(acac)2* → MoO2(CH3C(O)CC(CH3)O)(acac)* + H*", "rev-vdW-DF2": [7.8, 8.7, 9.3], "r²SCAN+rVV10": [-1.36, 0.68, 6.9, 7.9, 8.6], "optB88-vdW": [-0.97, 0.68, 6.9, 7.9, 8.7], "RPBE": [0.07, 0.7, 6.6, 7.7, 8.5], "bonds_at_the_saddle": "C–H 1.57 Å", "log10_prefactor": 13.9}, {"step": "MoO2(acac)2* → MoO2(acac)2(g)", "rev-vdW-DF2": [6.0, 6.0, -42.7, -31.5, -23.7], "r²SCAN+rVV10": [6.67, 6.67, -49.8, -37.4, -28.7], "optB88-vdW": [5.95, 5.95, -42.2, -31.1, -23.3], "RPBE": [2.74, 2.74, -8.0, -2.9, 0.7], "log10_prefactor": 21.3}], "Al(CH3)3*": [{"step": "Al(CH3)3* → Al(CH3)2* + CH3*", "values": "as above"}, {"step": "Al(CH3)3* → Al(CH3)3(g)", "rev-vdW-DF2": [1.86, 1.86, -0.5, 2.9, 5.3], "r²SCAN+rVV10": [2.17, 2.17, -3.8, 0.2, 3.0], "optB88-vdW": [1.77, 1.77, 0.4, 3.7, 6.0], "RPBE": [0.57, 0.57, 13.0, 13.1, 13.1], "log10_prefactor": 19.3}], "acac*": [{"step": "acac* → CH3CCHC(CH3)O* + O*", "rev-vdW-DF2": [-1.75, 0.35, 10.2, 10.7, 11.1], "r²SCAN+rVV10": [-1.87, 0.32, 10.5, 11.0, 11.3], "optB88-vdW": [-1.69, 0.42, 9.4, 10.1, 10.6], "RPBE": [0.46, 9.0, 9.7, 10.2], "bonds_at_the_saddle": "C–O 1.85 Å", "log10_prefactor": 13.8}, {"step": "acac* → CH3C(O)CC(CH3)O* + H*", "rev-vdW-DF2": [-0.52, 0.48, 9.3, 10.0, 10.5], "r²SCAN+rVV10": [-0.54, 0.42, 10.0, 10.6, 11.0], "optB88-vdW": [-0.47, 0.6, 8.1, 9.0, 9.6], "RPBE": [-0.58, 0.58, 8.3, 9.2, 9.8], "bonds_at_the_saddle": "C–H 1.56 Å", "log10_prefactor": 14.3}, {"step": "acac* → CH3C(CH)O* + CH3CO*", "rev-vdW-DF2": [-0.4, 0.47, 8.3, 9.2, 9.8], "r²SCAN+rVV10": [-0.48, 0.45, 8.5, 9.3, 9.8], "optB88-vdW": [-0.31, 0.49, 8.1, 9.0, 9.6], "RPBE": [-0.47, 0.41, 8.9, 9.7, 10.2], "bonds_at_the_saddle": "C–C 1.96 Å", "log10_prefactor": 13.3}], "CH3*": [{"step": "CH3* → CH2* + H*", "values": "as above"}, {"step": "CH3* + O* → CH2* + OH*", "rev-vdW-DF2": [0.88, 1.38, -0.5, 1.8, 3.5], "r²SCAN+rVV10": [0.85, 1.44, -1.2, 1.3, 3.1], "optB88-vdW": [0.91, 1.45, -1.3, 1.2, 3.0], "RPBE": [0.91, 1.44, -1.2, 1.3, 3.1], "bonds_at_the_saddle": "C–H 1.57 Å, H–O 1.21 Å", "log10_prefactor": 14.0}, {"step": "CH3* → CH3(g)", "rev-vdW-DF2": [2.68, 2.68, -11.1, -6.3, -2.9], "r²SCAN+rVV10": [2.65, 2.65, -10.8, -6.0, -2.7], "optB88-vdW": [2.58, 2.58, -10.0, -5.3, -2.1], "RPBE": [2.04, 2.04, -4.3, -0.7, 1.9], "log10_prefactor": 17.3}]}, "the_precursor_alone": {"about": "One dose and purge of the precursor on the clean face at 400 °C, in rev-vdW-DF2's simulation.", "gases_given_off_less_taken_up_per_nm2": {"H2(g)": 6.5, "MoO2(acac)2(g)": -0.93, "CO(g)": 0.32}, "left_on_each_nm2": {"O*": 5.2, "C2*": 4.1, "C*": 0.69}, "one_of_its_routes": "MoO2(acac)2(g) → Mo(s) + 7 H2(g) + 5 C2* + 6 O*", "steps": [{"step": "MoO2(acac)2(g) → MoO2(acac)2*", "values": "as above"}, {"step": "MoO2(acac)2* → MoO2(acac)* + acac*", "values": "as above"}, {"step": "MoO2(acac)* → MoO(acac)* + O*", "values": "as above"}, {"step": "MoO(acac)* → MoO* + acac*", "values": "as above"}, {"step": "acac* → CH3C(O)CC(CH3)O* + H*", "times": "2", "values": "as above"}, {"step": "CH3C(O)CC(CH3)O* → CH3CCC(CH3)O* + O*", "times": "2", "rev-vdW-DF2": [-1.7, 0.3, 9.8, 10.3, 10.7], "r²SCAN+rVV10": [-1.89, 0.22, 10.7, 11.1, 11.3], "optB88-vdW": [0.32, 9.7, 10.2, 10.6], "RPBE": [-1.64, 0.47, 8.0, 8.9, 9.4], "bonds_at_the_saddle": "C–O 1.88 Å", "log10_prefactor": 13.0}, {"step": "CH3CCC(CH3)O* → CH3CCCCH3* + O*", "times": "2", "rev-vdW-DF2": [-1.42, 0.23, 10.9, 11.2, 11.5], "r²SCAN+rVV10": [-1.5, 0.27, 10.5, 11.0, 11.3], "optB88-vdW": [-1.4, 0.22, 11.0, 11.3, 11.6], "RPBE": [-1.36, 0.24, 10.8, 11.2, 11.5], "bonds_at_the_saddle": "C–O 1.80 Å", "log10_prefactor": 13.3}, {"step": "CH3CCCCH3* → CH3CCCCH2* + H*", "times": "2", "rev-vdW-DF2": [-0.1, 0.6, 7.8, 8.7, 9.3], "r²SCAN+rVV10": [-0.15, 0.62, 7.5, 8.5, 9.1], "optB88-vdW": [-0.08, 0.67, 7.0, 8.0, 8.8], "RPBE": [-0.01, 0.68, 6.9, 8.0, 8.7], "bonds_at_the_saddle": "C–H 1.60 Å", "log10_prefactor": 13.9}, {"step": "CH3CCCCH2* → CH3CCCCH* + H*", "times": "2", "rev-vdW-DF2": [-0.72, 0.41, 9.8, 10.4, 10.7], "r²SCAN+rVV10": [-0.86, 0.34, 10.6, 11.0, 11.2], "optB88-vdW": [-0.63, 0.53, 8.5, 9.3, 9.8], "RPBE": [-0.56, 0.56, 8.2, 9.0, 9.6], "bonds_at_the_saddle": "C–H 1.46 Å", "log10_prefactor": 13.9}, {"step": "CH3CCCCH* → CH2CCCCH* + H*", "times": "2", "rev-vdW-DF2": [0.05, 0.62, 7.6, 8.5, 9.2], "r²SCAN+rVV10": [0.02, 0.64, 7.3, 8.3, 9.0], "optB88-vdW": [0.07, 0.69, 6.9, 7.9, 8.7], "RPBE": [0.15, 0.73, 6.5, 7.6, 8.4], "bonds_at_the_saddle": "C–H 1.58 Å", "log10_prefactor": 14.0}, {"step": "CH2CCCCH* → CHCCCCH* + H*", "times": "2", "rev-vdW-DF2": [-0.5, 0.52, 8.6, 9.3, 9.8], "r²SCAN+rVV10": [-0.64, 0.45, 9.3, 9.9, 10.3], "optB88-vdW": [-0.39, 0.67, 7.0, 8.0, 8.7], "RPBE": [-0.34, 0.69, 6.8, 7.8, 8.5], "bonds_at_the_saddle": "C–H 1.46 Å", "log10_prefactor": 13.8}, {"step": "CHCCCCH* → CHCCC* + CH*", "times": "2", "rev-vdW-DF2": [-0.7, 0.53, 8.0, 9.0, 9.6], "r²SCAN+rVV10": [-0.81, 0.53, 8.1, 9.0, 9.7], "optB88-vdW": [-0.76, 0.51, 8.2, 9.1, 9.7], "RPBE": [-0.75, 0.52, 8.1, 9.0, 9.7], "bonds_at_the_saddle": "C–C 1.97 Å", "log10_prefactor": 13.6}, {"step": "CHCCC* → CHC* + C2*", "times": "2", "rev-vdW-DF2": [-0.93, 0.56, 7.3, 8.3, 9.0], "r²SCAN+rVV10": [-1.02, 0.61, 6.8, 7.9, 8.7], "optB88-vdW": [-0.99, 0.56, 7.4, 8.4, 9.1], "RPBE": [-0.98, 0.57, 7.2, 8.2, 9.0], "bonds_at_the_saddle": "C–C 1.91 Å", "log10_prefactor": 13.3}, {"step": "CHC* → C2* + H*", "times": "2", "rev-vdW-DF2": [-0.15, 1.0, 3.8, 5.5, 6.6], "r²SCAN+rVV10": [-0.21, 1.02, 3.6, 5.3, 6.5], "optB88-vdW": [-0.14, 1.05, 3.3, 5.1, 6.3], "RPBE": [-0.1, 1.05, 3.3, 5.0, 6.3], "bonds_at_the_saddle": "C–H 1.39 Å", "log10_prefactor": 14.3}, {"step": "MoO* → Mo(s) + O*, as at a kink, with no saddle by assumption", "values": "as above"}, {"step": "CH* → C* + H*", "times": "2", "values": "as above"}, {"step": "2 C* → C2*", "values": "as above"}, {"step": "2 H* → H2*, with no saddle by assumption", "times": "7", "note": "Many starts of H2* fell apart as they relaxed on the learned potential PET-MAD, so the simulation lets it split and rejoin with no saddle, beside any path that has one. DFT didn't test that.", "reaction_energy_eV": {"rev-vdW-DF2": 1.01, "r²SCAN+rVV10": 1.13, "optB88-vdW": 0.99, "RPBE": 0.95}}, {"step": "H2* → H2(g)", "times": "7", "rev-vdW-DF2": [0.4, 0.4, 10.5, 11.1, 11.6], "r²SCAN+rVV10": [0.49, 0.49, 9.5, 10.3, 10.9], "optB88-vdW": [0.35, 0.35, 11.0, 11.6, 11.9], "RPBE": [0.21, 0.21, 12.6, 12.8, 13.0], "log10_prefactor": 14.7}]}, "by_thermodynamics": {"about": "Each reactant's most favourable overall reaction by itself or with the film, whatever its rate, among the calculated solids and this network's gases, by rev-vdW-DF2's free energy at 300 °C.", "MoO2(acac)2": {"reaction": "22 Mo(s) + MoO2(acac)2(g) → 10 Mo2C(s) + 3 MoO2(s) + 7 H2(g)", "electronic energy, and free energy at 200, 300 and 400 °C with each gas at 1 bar, in eV": {"rev-vdW-DF2": [-9.83, -14.19, -14.71, -15.26], "r²SCAN+rVV10": [-9.15, -13.51, -14.02, -14.58], "optB88-vdW": [-9.86, -14.22, -14.74, -15.29], "RPBE": [-4.79, -9.15, -9.66, -10.22]}, "agreement": "The functionals agree on the sign at 300 °C, where they differ by up to 5.08 eV, or 38% of its mean size."}, "Al(CH3)3": {"reaction": "9 Mo(s) + Al(CH3)3(g) → Mo3Al(s) + 3 Mo2C(s) + 9/2 H2(g)", "electronic energy, and free energy at 200, 300 and 400 °C with each gas at 1 bar, in eV": {"rev-vdW-DF2": [-1.52, -3.78, -4.08, -4.39], "r²SCAN+rVV10": [-1.05, -3.31, -3.6, -3.91], "optB88-vdW": [-1.21, -3.47, -3.77, -4.08], "RPBE": [-0.38, -2.64, -2.94, -3.25]}, "agreement": "The functionals agree on the sign at 300 °C, where they differ by up to 1.14 eV, or 32% of its mean size."}}, "decomposition_in_the_gas": {"method": "Single points in Gaussian bases in our DFT code, on PBE0-D3(BJ) structures, for the single steps that a search with the learned potential OrbMol-v2 found likeliest. Saddles have transition-state theory's rates, and bonds that break without one a ceiling, from rejoining at every collision. The rates are for 10 Pa of the vapour in 100 Pa of N2, and are forward ones alone, so less is lost where the products rejoin. Surfaces, chains and routes of several steps aren't counted, and can be far faster. Against 5 measured rates of silanes' and aluminium alkyls' eliminations at high pressure, the rates were off by a mean factor of 18.1 in ωB97M-V, 19.8 in PBE0-D3(BJ) and 86.0 in r²SCAN-D4. As free-energy barriers, in ωB97M-V, 8 differences between them of over 0.2 eV (0.68 on average) were 29% off, and 100% had the right sign. So ωB97M-V missed our pass mark (tenfold, with differences under 50% off and 85% right in sign). No transition metal's rate was checked, nor the slowing at low pressure. These rates aren't in the simulation.", "MoO2(acac)2": {"fastest_at_400_°C": "MoO2(acac)2 → MoO2(CH3C(O)CHC(CH2)O) + Hacac", "log10 of the calculated channels' forward rate per second at 200, 300 and 400 °C": {"ωB97M-V": [-7.6, -4.1, -1.4], "PBE0-D3(BJ)": [-6.2, -2.9, -0.6], "r²SCAN-D4": [-5.9, -2.7, -0.4], "ωB97M(2)": [-8.1, -4.5, -2.0], "CCSD(T)": [-8.0, -4.4, -1.9]}}, "Al(CH3)3": {"fastest_at_400_°C": "Al(CH3)3 → Al(CH3)2 + CH3", "log10 of a ceiling on the calculated channels' forward rate per second at 200, 300 and 400 °C": {"ωB97M-V": [-21.6, -14.8, -9.9], "PBE0-D3(BJ)": [-18.9, -12.6, -8.1], "r²SCAN-D4": [-17.6, -11.4, -7.1], "ωB97M(2)": [-21.1, -14.3, -9.6], "CCSD(T)": [-20.3, -13.7, -9.0]}}}}, "simulated_growth": {"about": "Simulated every 25 °C. Growth is the metal's atoms a nm² in the last cycle, and counts from 0.15. It's unlimited, as in chemical vapour deposition, if it's over 30 or if a dose of the precursor by itself still deposits over a quarter as much after 200 to 1,900 s of it, on the shared steps, which lack any traps or routes that this cycle's add. That deposit may then still be changing, by tenfold or more. What one reactant deposits otherwise is named at about that share, and etching is a net loss of the metal. Such rates assume an endless supply of gas. Self-limited growth needn't be saturated, since the cycle may clear the residues that stop a reactant by itself. A window is where growth is self-limited, the metal's share of the deposit is within 9 at.% of the film's, the precursor doesn't go on depositing with its residues, and no foreign solid is named. One is named only if it's favoured at the end of every dose (in unlimited growth, of the precursor's), among the elements and the incomplete set of compounds, nearly all binary, that were calculated. The face also has to hold over one atom a nm² of each of its foreign elements, even if only in whole ligands, so a solid may be favoured within a window too. Of several, the one that gains most for each of its atoms is named, though another may be more stable. All four functionals put every checked deposition from a halide, a carbonyl or RuO4 too far uphill, by about half of its enthalpy's mean size, so a lack of growth, or etching, may be false even where they agree.", "doubt": "The precursor's carbon has no sink in the model's main runs, so any that stays shuts the face, and limits the growth by assumption. A lack of deposition by the precursor alone, or a window's upper end, is therefore no sign that it's stable. In the other limit, if its carbon can also become graphite with no barrier, which may be too easy, the precursor alone first goes on depositing at 625 °C in rev-vdW-DF2. Only bare C atoms and chains become graphite, so any other fragments can jam the face, and delay that by over 100 K. Near or below the simulated amounts of C*, DFT's layers rebuild the face or react, so their saturation is unsure, and a real face may go on reacting.", "rev-vdW-DF2": {"outcomes": {"50 to 650 °C": "no growth of Mo, with solid C favoured"}, "°C": [100, 150, 200, 250, 300, 350, 400], "Mo in a cycle": [0, 0, 0, 0, 0, 0, 0], "Mo from the precursor alone, with no sink for its carbon": [0, 0, 0, 0, 0, 0, 0], "C left in broken ligands by its first dose": [5.0, 6.1, 9.4, 9.3, 9.2, 9.0, 9.0], "at_400_°C_where_the_cycles_give_no_growth": {"left_on_each_nm2": {"Al*": 11, "C2*": 6.7, "AlO*": 5.0, "C*": 0.86}}}, "r²SCAN+rVV10": {"outcomes": {"50 to 200 °C": "no growth of Mo, with solid C favoured", "225 to 550 °C": "no growth of Mo, with solid Al2O3 favoured", "575 to 650 °C": "no growth of Mo, with solid C favoured"}, "°C": [100, 150, 200, 250, 300, 350, 400], "Mo in a cycle": [0, 0, 0, 0, 0, 0, 0], "Mo from the precursor alone, with no sink for its carbon": [0, 0, 0, 0, 0, 0, 0], "Mo from the precursor alone, if its residues can form solids, and its carbon graphite, with no barrier": [0, 0.014, 0.014, 0, 0, 0, 0], "still_changing_in_the_last_cycle": "575 to 625 °C", "C left in broken ligands by its first dose": [5.1, 5.8, 9.4, 9.3, 9.3, 9.1, 9.0], "at_400_°C_where_the_cycles_give_no_growth": {"left_on_each_nm2": {"Al*": 14, "C2*": 6.9, "AlO*": 5.3, "C*": 0.39}}}, "optB88-vdW": {"outcomes": {"50 to 200 °C": "no growth of Mo, with solid C favoured", "225 to 325 °C": "no growth of Mo, with solid Al2O3 favoured", "350 to 650 °C": "no growth of Mo, with solid C favoured"}, "°C": [100, 150, 200, 250, 300, 350, 400], "Mo in a cycle": [0, 0, 0, 0, 0, 0, 0], "Mo from the precursor alone, with no sink for its carbon": [0, 0, 0, 0, 0, 0, 0], "Mo from the precursor alone, if its residues can form solids, and its carbon graphite, with no barrier": [0, 0.0066, 0, 0, 0, 0], "C left in broken ligands by its first dose": [5.7, 9.7, 9.6, 9.3, 9.1, 8.8, 8.9], "at_400_°C_where_the_cycles_give_no_growth": {"left_on_each_nm2": {"Al*": 11, "C2*": 6.6, "AlO*": 5.2, "C*": 1.0}}}, "RPBE": {"outcomes": {"50 to 250 °C": "no growth of Mo, with solid C favoured", "275 to 325 °C": "no growth of Mo, with solid Al2O3 favoured", "350 to 650 °C": "no growth of Mo, with solid C favoured"}, "°C": [100, 150, 200, 250, 300, 350, 400], "Mo in a cycle": [0, 0, 0, 0, 0, 0, 0], "Mo from the precursor alone, with no sink for its carbon": [0, 0, 0, 0, 0, 0, 0], "Mo from the precursor alone, if its residues can form solids, and its carbon graphite, with no barrier": [0, 0, 0, 0, 0, 0, 0], "C left in broken ligands by its first dose": [5.4, 7.1, 6.7, 5.6, 4.7, 4.5, 4.4], "at_400_°C_where_the_cycles_give_no_growth": {"left_on_each_nm2": {"Al*": 13, "C2*": 6.9, "Al(CH3)*": 3.4, "AlO*": 2.5}}}, "rev-vdW-DF2, if every adsorbate crowds every other": {"50 °C": "no growth of Mo, with solid C favoured", "75 °C": "no growth of Mo, with solid MoC favoured", "100 to 650 °C": "no growth of Mo, with solid C favoured"}}, "one_simulated_cycle": {"about": "Cycle 100 of rev-vdW-DF2's simulation at 400 °C, on each nm². Only the largest amounts are given.", "doses": [{"dose": "MoO2(acac)2", "gases_given_off_less_taken_up": {}, "left_after_its_purge": {"Al*": 11, "C2*": 6.7, "AlO*": 5.0, "C*": 0.86, "Al(CH3)*": 0.74}}, {"dose": "Al(CH3)3", "gases_given_off_less_taken_up": {"CH3(g)": 0.043, "Al(CH3)3(g)": -0.017}, "left_after_its_purge": {"Al*": 11, "C2*": 6.7, "AlO*": 5.0, "C*": 0.86, "Al(CH3)*": 0.75}}], "atoms_still_piling_up_in_each_cycle": {"Al": 0.017}}, "simulated_window_up_to_400_°C": {"rev-vdW-DF2": "none", "r²SCAN+rVV10": "none", "optB88-vdW": "none", "RPBE": "none", "agreement": "No functional has one.", "rev-vdW-DF2, if every adsorbate crowds every other": "none"}}